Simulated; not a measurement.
{"formula": "KSnIO6", "space_group": "P312", "property": "band gap", "method": {"name": "HSE06, without phonons or spin–orbit coupling, but for the values that name the coupling", "program": "dft", "known_error": "In our tests on crystals other than halides to which it gave 4 to 6 eV, HSE06 missed 14 measured band gaps by 0.4 eV on average, nearly always too narrow, and 28 edges of absorption by as much, either way."}, "notes": ["HSE06's band edges were sought on its k-mesh, at points where the ground state's bands lie at or near their edges, and where its own levels pointed to a narrower gap. So a place that symmetry doesn't fix is usually taken from those bands, and is only rough.", "The change that spin–orbit coupling makes to the gap is from HSE06 made self-consistent with it.", "Coordinates of k are in the reciprocal axes of the conventional cell."], "values": {"band_gap_eV": 4.23, "gap_type": "indirect", "valence_top_at": "near k = (0.66, −0.32, 0.24)", "conduction_bottom_at": "Γ", "least_direct_gap_eV": 4.32, "least_direct_gap_at": "Γ", "band_gap_with_spin_orbit_eV": 4.23, "least_direct_gap_with_spin_orbit_eV": 4.33}, "structure": {"cell": {"a": 5.297, "c": 5.941}, "sites": [["K", "1a", 0, 0, 0], ["Sn", "1d", "1/3", "2/3", 0.5], ["I", "1f", "2/3", "1/3", 0.5], ["O", "6l", 0.3924, 0.0254, 0.6834]], "relaxed_in": "r²SCAN", "starting_structure": "a calculated one, made by putting other elements into a structure from the Materials Project or the Crystallography Open Database and relaxing it with the learned potential PET-OMat"}, "ground_state": {"method": "r²SCAN", "program": "dft", "energy_above_hull_meV_per_atom": 28, "band_gap_eV": 3.1, "band_gap_with_spin_orbit_eV": 3.1, "magnetic_order": "none"}, "run_times": {"this_property": ["HSE06 single point with band energies, 2 runs (9 atoms, bands at 1 k-point): 11 s (48 k-points) and 12 s (4×4×4 k-mesh) on 16 vCPUs (Intel Xeon).", "HSE06+SOC single point with band energies (9 atoms, 48 k-points, bands at 1 k-point): 52 s on 16 vCPUs (Intel Xeon).", "Together these used 20 vCPU-minutes."]}}